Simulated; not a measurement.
{"formula": "Pm(CN2)Cl", "space_group": "P2_1/m", "property": "relaxed structure and formation energy", "method": {"name": "r²SCAN", "program": "our DFT code", "known_error": "On compounds of trivalent lanthanides with 4f in the core in our tests, it missed measured volumes by 1.5% and five formation enthalpies by 0.1 eV per atom on average. Its competing phases and elements may have used any of our builds. Put on one zero, their energies agreed within 0.13 meV per atom in nine of ten, but about one magnetic run in fifty ended in another state."}, "notes": ["A learned potential took the relaxation's first steps, and DFT finished it. No distortion of lower symmetry was looked for, except any that an order of spins or orbitals brings, so the crystal may be unstable against one.", "The hull is built from a list of measured and predicted phases of these elements, in the same method. Most of those were relaxed by a learned potential and then loosely by DFT, which in a few left the potential's cell as it was.", "The density takes Pm's mass number as 145.", "A label such as N1 counts that element's sites, in the structure's order.", "The formation energy is relative to double hcp Pm, graphite, N₂ molecules and Cl₂ molecules.", "Our list of phases has no other structure of this formula, so none was compared.", "Pm is calculated as trivalent, with its 4f electrons held in the core, so their moment and levels are left out. Its PAW file is pslibrary's, regenerated with an added f projector that was set by agreement with VASP.", "Holding 4f in the core leaves false steps in formation energy from one lanthanide to the next. The energy above the hull mostly cancels these steps. A frozen 4f shell overstates the lanthanides' contraction. In our r²SCAN tests against measured cells, insulators' volumes were typically 2% too large with Pr or Nd and 1 to 2% too small with Dy to Tm, against 0.5% too large with Y, La or Lu.", "Promethium has no stable isotope, so this crystal is radioactive.", "The gap in r²SCAN is usually too narrow, but the 4f levels that are left out, above all Pr's and Tb's, can really lie inside a wide gap, and make the real one narrower still."], "values": {"formation_energy_eV_per_atom": -1.401, "energy_above_hull_meV_per_atom": 0, "band_gap_eV": 3.75, "gap_is_direct": false, "least_direct_gap_eV": 4.1, "density_g_per_cm3": 4.85, "volume_Å3_per_atom": 15.09, "magnetic_order_without_4f_moments": "none", "dimensions_of_bonding": 3, "is_polar": false, "nearest_neighbours_Å": {"C–N": 1.21, "Pm–N": 2.49, "Pm–Cl": 2.95}, "neighbours": {"Pm": "5 N (2 at 2.49, 2 at 2.55 and 1 at 2.60 Å) and 4 Cl (2 at 2.95, 1 at 3.02 and 1 at 3.26 Å)", "C": "2 N at 1.21 and 1.24 Å (179° apart)", "N1": "1 C at 1.24 Å and 3 Pm (2 at 2.55 and 1 at 2.60 Å)", "N2": "1 C at 1.21 Å and 2 Pm at 2.49 Å", "Cl": "4 Pm (2 at 2.95, 1 at 3.02 and 1 at 3.26 Å)"}, "shortest_distances_of_other_pairs_Å": {"Pm–C": 3.12, "Pm–Pm": 3.86}, "lowest_mixture_of_other_formulas": [{"formula": "Pm2(CN2)3", "space_group": "C2/m", "share_of_atoms": 0.733, "formation_energy_eV_per_atom": -0.9, "structure_is_by_analogy": true}, {"formula": "PmCl3", "space_group": "P6_3/m", "share_of_atoms": 0.267, "formation_energy_eV_per_atom": -2.671, "structure_is_by_analogy": true}], "energy_above_that_mixture_meV_per_atom": -29}, "structure": {"cell": {"a": 5.318, "b": 3.858, "c": 7.457, "beta": 99.54}, "sites": [["Pm", "2e", 0.1692, 0.25, 0.2357], ["C", "2e", 0.3491, 0.25, 0.8586], ["N", "2e", 0.1241, 0.25, 0.8829], ["N", "2e", 0.57, 0.25, 0.8385], ["Cl", "2e", 0.7482, 0.25, 0.4617]], "relaxed_in": "r²SCAN", "before_relaxation": {"source": "a calculated one from the Alexandria database", "space_group": "P2_1/m", "cell": {"a": 5.378, "b": 3.85, "c": 7.507, "beta": 98.49}, "sites": [["Pm", "2e", 0.1623, 0.25, 0.2348], ["C", "2e", 0.3515, 0.25, 0.8575], ["N", "2e", 0.1272, 0.25, 0.8834], ["N", "2e", 0.5716, 0.25, 0.8357], ["Cl", "2e", 0.7525, 0.25, 0.4657]]}}, "notes_on_the_results": {"notes": ["Through its 5 N and 4 Cl, Pm shares faces with 2 Pm, edges with 6 Pm, and corners with 2 Pm. That count leaves out C.", "The relaxed crystal is itself among the listed phases, one built by analogy with a form of LaCN₂Cl.", "No moments survive from a start with parallel spins.", "The band gap is indirect, from a point near k = (0.5, 0.15, 0) to Γ. The least direct gap lies at a point near k = (0.39, 0, −0.14). Here k is in the reciprocal axes of the conventional cell."]}, "run_times": {"relaxation_and_ground_state": ["The learned potential PET-OMat, first guess at the structure, which DFT may not use (10 atoms): 7 s on 4 vCPUs (AMD EPYC).", "Our DFT code, r²SCAN single point, 2 runs (10 atoms): 10 s (60 k-points, spin-polarised) and 14 s (252 k-points) on 4 vCPUs (Intel Xeon).", "Our DFT code, r²SCAN relaxation (10 atoms, 60 k-points, 8 steps): 15 s on 4 vCPUs (Intel Xeon).", "Our DFT code, r²SCAN single point with band energies, 2 runs (10 atoms, 60 k-points): 9 s (bands at 41 k-points) and 18 s (bands at 127 k-points) on 4 vCPUs (Intel Xeon).", "Together these used 4.9 vCPU-minutes."]}}